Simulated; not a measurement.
{"formula": "BaMgAu2Al2", "space_group": "P-3m1", "property": "Mössbauer parameters", "of": {"nucleus": "197Au"}, "method": {"name": "r²SCAN", "program": "dft", "known_error": "Those of linear gold(I) were 11 to 38% too small, and those of square-planar gold(III) up to 1.9 mm/s off, most of all where the measured one is near zero."}, "notes": ["Spin–orbit coupling is left out, which can move the gradients at and beside Au. In our tests it moved some heavy elements' by next to nothing, and Bi's in Bi₂Se₃ by over half.", "The line was fitted to shifts from −1.47 to +2.45 mm/s, so one outside that range may be further off."], "structure": {"cell": {"a": 4.496, "c": 7.949}, "sites": [["Ba", "1a", 0, 0, 0], ["Mg", "1b", 0, 0, 0.5], ["Au", "2d", "1/3", "2/3", 0.3235], ["Al", "2d", "1/3", "2/3", 0.6739]], "relaxed_in": "r²SCAN", "starting_structure": "a calculated one from the Alexandria database"}, "values": {"sites": {"Au": {"isomer_shift_mm_per_s": null, "quadrupole_splitting_mm_per_s": 1.12, "Vzz_1e21_V_per_m2": 10.6, "asymmetry": 0, "Vzz_axis": "along c (towards a neighbouring Al)"}}}, "ground_state": {"method": "r²SCAN", "program": "dft", "energy_above_hull_meV_per_atom": 0, "magnetic_order": "none"}, "notes_on_the_results": {"notes": ["The parameters are for atoms at rest. Velocities are for the γ ray of 77.3 keV. The splitting has the sign of eQVzz, for the ground level's tabulated quadrupole moment Q of +547 mb (Stone, IAEA, INDC(NDS)-0833, 2021).", "At Au the isomer shift comes out as +5.48 mm/s.", "By Löwdin's projections in the DFT code, Au's d orbitals hold 9.62 electrons, and dxy + dx²−y² − (dxz + dyz)/2 − dz² is −0.03, with z along the axis of Vzz. These counts move charge from anions to cations, so they compare only between sites with like neighbours, and to about 0.03 electron. A positive imbalance makes Vzz more positive, but uneven p orbitals, which aren't counted, often outweigh it.", "The isomer shift is against a source in Pt, from the density at the nucleus by a straight line that is fitted to the measured shifts of 12 sites. It misses those by nearly a fifth of their range, so the shift isn't given as a value."]}, "run_times": {"this_property": ["r²SCAN single point with electric field gradients (6 atoms, 3,564 k-points): 3.3 min on 4 vCPUs (Intel Xeon).", "r²SCAN single point with electric field gradients on a coarser k-mesh as a check (6 atoms, 1,536 k-points): 35 s on 4 vCPUs (Intel Xeon).", "r²SCAN single point (6 atoms, 847 k-points): 12 s on 4 vCPUs (AMD EPYC).", "Together these used 16 vCPU-minutes."]}}